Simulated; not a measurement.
{"formula": "Sc5Co2Sn", "space_group": "I4/mcm", "property": "electric field gradients and quadrupole couplings", "method": {"name": "r²SCAN", "program": "dft", "known_error": "These runs use the DFT code's usual PAW data, as the ground state did."}, "notes": ["The gradients are for atoms at rest. Vzz is the tensor's principal value of largest size. A coupling is the size of eQVzz/h, for the isotope's tabulated quadrupole moment Q (Stone, IAEA, INDC(NDS)-0833, 2021). A site's number counts its element's sites in the structure's order.", "Spin–orbit coupling is left out, which can move the gradients at and beside Sn. In our tests it moved some heavy elements' by next to nothing, and Bi's in Bi₂Se₃ by over half.", "The remaining notes are on the crystal's structure and ground state.", "r²SCAN puts the magnetic metals Cr, Fe and Co too low in energy beside many of their compounds, so one that has been made can seem unstable, most of all where that element is among its competing phases.", "r²SCAN can give a metal moments that are too large, or that the real one lacks, and can choose the wrong order."], "caution": "Some of these results are doubtful; see the notes after them.", "values": {"sites": {"Sc1": {"Vzz_1e21_V_per_m2": 4.78, "asymmetry": 0.16, "Vzz_axis": "along c", "isotope": "45Sc", "quadrupole_coupling_size_MHz": 25.4, "highest_NQR_line_MHz": 5.44}, "Sc2": {"Vzz_1e21_V_per_m2": -1.83, "asymmetry": 0.49, "isotope": "45Sc", "quadrupole_coupling_size_MHz": 9.74, "highest_NQR_line_MHz": 2.04}, "Co": {"Vzz_1e21_V_per_m2": 3.78, "asymmetry": 0.62, "isotope": "59Co", "quadrupole_coupling_size_MHz": 38.4, "highest_NQR_line_MHz": 7.89}, "Sn": {"Vzz_1e21_V_per_m2": 5.67, "asymmetry": 0.11}}}, "structure": {"cell": {"a": 6.856, "c": 13.936}, "sites": [["Sc", "4c", 0, 0, 0], ["Sc", "16l", 0.1742, 0.6742, 0.132], ["Co", "8h", 0.386, 0.886, 0], ["Sn", "4a", 0, 0, 0.25]], "relaxed_in": "r²SCAN", "starting_structure": "a calculated one from the Alexandria database"}, "ground_state": {"method": "r²SCAN", "program": "dft", "energy_above_hull_meV_per_atom": 70, "magnetic_order": "antiferromagnetic", "kind_of_order_is_decided_in_this_method": false}, "notes_on_the_results": {"notes": ["At Co and Sn, a coarser mesh of k-points may change the gradient by up to a quarter, or by 0.04 × 10²¹ V/m² where it is small.", "The gradients are those of the magnetic state, whose order, uneven filling of the orbitals or slight distortion can give a site a gradient or an asymmetry that the structure's symmetry forbids. Where it makes a site's atoms differ, the largest is given. Vzz runs from +2.98 to +3.78 at Co. An NQR line leaves out the hyperfine field of that order, which would split it.", "The remaining notes are on the crystal's structure and ground state.", "In its magnetic order, a distortion strains the crystal by up to 0.3%, which is averaged out in the structure that is given."]}, "run_times": {"this_property": ["r²SCAN single point with electric field gradients (32 atoms, 180 k-points, spin-polarised): 8.4 min on 16 vCPUs (Intel Xeon).", "r²SCAN single point with electric field gradients on a coarser k-mesh as a check (32 atoms, 72 k-points, spin-polarised): 2.0 min on 16 vCPUs (Intel Xeon).", "Together these used 2.8 vCPU-hours."]}}